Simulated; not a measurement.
{"formula": "PbC4NH5S2", "space_group": "P-1", "property": "Seebeck coefficient against doping and temperature", "of": {"carriers": "holes"}, "method": {"name": "Boltzmann equation at a constant relaxation time, on r²SCAN's bands with spin–orbit coupling", "program": "The DFT code and BoltzTraP2 26.3.1", "known_error": "In our only tests with gaps over 1 eV in r²SCAN, on three oxides and TiCoSb, whose gaps reach 2.2 eV, it fell short of all 14 measured coefficients, typically by a third."}, "notes": ["BoltzTraP2 interpolated the bands from 458 k-points that symmetry leaves distinct, and misses further points near the edges by about 1 meV.", "Each mass is that of one parabolic band with as many holes and the same conductivity or Seebeck coefficient.", "While one sign of carrier conducts, the coefficient depends on how the relaxation time changes with energy, and not on its length. The second set of values has scattering in proportion to the density of states, which in doped crystals missed measurements by more, nearly always falling short, and sometimes had the wrong sign.", "The highest power factor is sought among the dopings of 10¹⁷ to 10²¹ per cm³ that give the coefficient the carriers' own sign, and leave the Fermi level within 0.5 eV of the gap.", "Doping only moves the Fermi level in the static crystal's bands, which is crude at 10²¹ per cm³. Phonon drag and polarons are left out, and whether the crystal can be so doped or so heated isn't calculated.", "The remaining notes are on the crystal's structure and ground state.", "The gap in r²SCAN is typically 20 to 30% too narrow, by our tests.", "With spin–orbit coupling a gap in r²SCAN is usually too narrow, so it needn't be nearer the real one than the gap without."], "caution": "Some of these results are doubtful; see the notes after them.", "structure": {"cell": {"a": 7.124, "b": 7.154, "c": 8.421, "alpha": 85.14, "beta": 65.92, "gamma": 61.74}, "sites": [["N", "2i", 0.1022, -0.1463, 0.2782], ["H", "2i", -0.0009, -0.0292, 0.2272], ["H", "2i", 0.0979, 0.7627, 0.5215], ["H", "2i", 0.1808, 0.0696, 0.4775], ["H", "2i", 0.2617, 0.8484, 0.2251], ["H", "2i", 0.4815, 0.1805, 0.4403], ["Pb", "2i", 0.1791, 0.4907, 0.1357], ["C", "2i", 0.0004, 0.0974, 0.5303], ["C", "2i", 0.4073, 0.4009, 0.6423], ["C", "2i", 0.4182, 0.5849, 0.6752], ["C", "2i", 0.4871, 0.3228, 0.4675], ["S", "2i", 0.3089, 0.2586, 0.8086], ["S", "2i", 0.313, 0.7141, 0.8857]], "relaxed_in": "r²SCAN", "starting_structure": "a measured one from the Crystallography Open Database"}, "values": {"net_doping_per_cm3": [1e+18, 1e+19, 1e+20, 1e+21], "seebeck_coefficient_microvolt_per_K": {"300 K": [590, 393, 208, 61], "600 K": [680, 481, 286, 100], "900 K": [715, 517, 319, 122]}, "seebeck_coefficient_with_scattering_by_density_of_states_microvolt_per_K": {"300 K": [514, 318, 141, 62], "600 K": [632, 435, 246, 101], "900 K": [696, 498, 304, 133]}, "seebeck_coefficient_by_axis_microvolt_per_K": {"best conducting": {"300 K": [598, 401, 216, 58], "600 K": [681, 483, 286, 94], "900 K": [712, 513, 315, 115]}, "second": {"300 K": [580, 383, 199, 73], "600 K": [683, 485, 291, 117], "900 K": [728, 529, 332, 138]}, "third": {"300 K": [553, 355, 166, 28], "600 K": [630, 432, 236, 62], "900 K": [669, 471, 274, 84]}}, "conductivity_over_relaxation_time_1e18_per_ohm_m_s": {"300 K": [0.031, 0.3, 2.9, 24], "600 K": [0.026, 0.26, 2.6, 23], "900 K": [0.024, 0.24, 2.4, 21]}, "conductivity_over_relaxation_time_by_axis_1e18_per_ohm_m_s": {"best conducting": {"300 K": [0.059, 0.59, 5.8, 51], "600 K": [0.053, 0.53, 5.3, 46], "900 K": [0.048, 0.48, 4.7, 42]}, "second": {"300 K": [0.027, 0.27, 2.5, 20], "600 K": [0.023, 0.22, 2.2, 20], "900 K": [0.021, 0.21, 2.1, 20]}, "third": {"300 K": [0.0056, 0.055, 0.49, 1.9], "600 K": [0.0034, 0.033, 0.31, 1.8], "900 K": [0.0024, 0.024, 0.23, 1.5]}}, "fermi_level_below_the_valence_band_top_eV": {"300 K": [-0.11, -0.05, 0.02, 0.15], "600 K": [-0.28, -0.16, -0.04, 0.14], "900 K": [-0.47, -0.29, -0.11, 0.12]}, "conductivity_mass_in_electron_masses": {"300 K": [0.92, 0.93, 0.96, 1.2], "600 K": [1.1, 1.1, 1.1, 1.2], "900 K": [1.2, 1.2, 1.2, 1.3]}, "seebeck_mass_in_electron_masses": {"300 K": [2.1, 2.1, 2.2, 2.1], "600 K": [2.1, 2.1, 2.1, 1.8], "900 K": [1.9, 1.9, 1.8, 1.5]}, "highest_power_factor_over_relaxation_time_1e10_W_per_m_K2_s": {"300 K": 15, "600 K": 29, "900 K": 37}, "doping_at_that_power_factor_per_cm3": {"300 K": 3e+20, "600 K": 4e+20, "900 K": 5e+20}, "seebeck_coefficient_at_that_power_factor_microvolt_per_K": {"300 K": 134, "600 K": 170, "900 K": 181}, "gap_of_these_bands_eV": 2.16}, "ground_state": {"method": "r²SCAN", "program": "dft", "energy_above_hull_meV_per_atom": 148, "magnetic_order": "none"}, "notes_on_the_results": {"notes": ["The bands have a gap of 2.16 eV, against a gap of 2.40 eV without spin–orbit coupling.", "Within 0.3 eV of their top, the valence bands have maxima at a point near k = (0.33, 0.18, −0.29) (2 valleys). Here k is in the reciprocal axes of the conventional cell. Valleys with a barrier of under 15 meV between them count as one.", "The values without an axis are for grains of all orientations side by side. In so low a symmetry the axes are the conductivity's principal ones, which are found anew at each doping and temperature. It can conduct under 5% as well along the third as it does at best, so the coefficient there is of little use.", "The remaining notes are on the crystal's structure and ground state.", "The crystal's relaxation moved far from the starting structure.", "Its cell's c ends 7% longer than in the measured structure from which it began, which is beyond the usual error."]}, "run_times": {"this_property": ["r²SCAN+SOC single point with band energies, 3 runs (26 atoms, 40 k-points): from 24 s (bands at 62 k-points) to 72 s (bands at 307 k-points) on 16 vCPUs (AMD EPYC), summing to 2.4 min.", "BoltzTraP2, band interpolation and Boltzmann transport (26 atoms, 7 bands, 458 irreducible k-points): 8 s on 4 vCPUs (Intel Xeon).", "BoltzTraP2, band interpolation and search for valleys (26 atoms, 7 bands, 458 irreducible k-points): 4 s on 4 vCPUs (Intel Xeon).", "Together these used 40 vCPU-minutes."]}}